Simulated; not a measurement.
{"formula": "Fe4Ge", "space_group": "I4/m", "property": "vacancy", "of": {"defect": "Fe vacancy", "charge": 0}, "method": {"name": "r²SCAN supercell, relaxed in a fixed cell", "program": "dft", "known_error": "In 25 pure metals the vacancy's energy was 0.3 eV from the measured one on average and up to 1.1 eV off; no alloy or metallic compound was checked, and of magnetic compounds only two oxides, whose O vacancies were 0.3 and 0.9 eV too high."}, "notes": ["It is in a ferromagnetic supercell of 80 atoms that repeats every 10.8 Å.", "In the compound the chemical potential of Fe is at most its element's, and wherever it is lower, the vacancy costs less by as much.", "The remaining notes are on the crystal's structure and ground state.", "r²SCAN puts the magnetic metals Cr, Fe and Co too low in energy beside many of their compounds, so one that has been made can seem unstable, most of all where that element is among its competing phases.", "r²SCAN can give a metal moments that are too large, or that the real one lacks, and can choose the wrong order."], "values": {"formation_energy_with_its_atom_put_in_its_element_eV": 1.31, "the_same_with_no_atom_moved_eV": 1.48, "element_as": "ferromagnetic bcc Fe (space group Im-3m)", "change_of_net_moment_muB": -1.9}, "structure": {"cell": {"a": 6.333, "c": 3.029}, "sites": [["Fe", "8h", 0.1934, 0.3941, 0], ["Ge", "2a", 0, 0, 0]], "relaxed_in": "r²SCAN", "starting_structure": "a calculated one from the Alexandria database"}, "ground_state": {"method": "r²SCAN", "program": "dft", "energy_above_hull_meV_per_atom": 36, "magnetic_order": "ferromagnetic"}, "notes_on_the_results": {"notes": ["Relaxing moves the nearest atoms: 9 Fe by between 0.09 Å inwards and 0.02 Å outwards; 3 Ge by 0.04 Å inwards on average.", "A learned potential (PET-OMat) gave DFT its first guess, and found no other low minimum by pushing the atoms around this vacancy.", "The remaining notes are on the crystal's structure and ground state.", "Another structure of this formula, one built by analogy with a form of Pd₄Ge, in space group P-1, lies 31 meV per atom below the crystal."]}, "run_times": {"this_property": ["The learned potential PET-OMat, relaxations of a supercell with a vacancy (79 atoms, 1 defect position): 26 s on 16 vCPUs (AMD EPYC).", "r²SCAN relaxation in a fixed cell, 2 runs (3×3×3 k-mesh, spin-polarised, 4 steps): 9 s (80 atoms) and 9 s (79 atoms) on one H100 GPU.", "r²SCAN single point (5 atoms, 3,072 k-points, spin-polarised): 11 s on 16 vCPUs (AMD EPYC).", "r²SCAN single point (5 atoms, 432 k-points, spin-polarised): 30 s on 4 vCPUs (Intel Xeon Platinum 8488C).", "r²SCAN single point, 2 runs (79 atoms, spin-polarised): 7 s (3×3×3 k-mesh) and 25 s (192 k-points) on one H100 GPU.", "Together these used 12 vCPU-minutes and 51 s of an H100.", "Its runs, timed or not, include those on the perfect crystal, but not any shared ones behind its element's energy."]}}